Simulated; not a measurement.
{"material": "amorphous Sr₀.₈Al₀.₂O₀.₆₇N₀.₂₉ on GaAs", "family": "amorphous insulators on silicon, germanium and other cubic channels", "design": {"channel": "GaAs", "host": "Sr", "guest": "Al", "share": 0.2, "nitrogen": 0.3}, "what": "one cell of amorphous Sr₀.₈Al₀.₂O₀.₆₇N₀.₂₉", "formula": "Al11Sr44N15O38", "method": "Quenched from the melt with the learned potential PET-MAD, which also gave the vibrations, and relaxed with its cell in r²SCAN (our DFT code). The gap with vibrations is from one snapshot, so its difference from the gap at rest is noisy. A gap is at Γ. It passes over one filled level for every 20 anions, and up to as many empty ones that are spread over fewer than ten atoms. The optical permittivity is from r²SCAN in VASP.", "check_against_measurements": {"summary": "This method failed its check, against internal photoemission from one group on 12 channels and photoemission from seven groups on silicon. Between channels, a change in the insulator's conduction edge over the channel's valence edge was 0.68 eV off (root mean square), where 0.5 was allowed and predicting no change gives 0.70. A change of insulator was 0.69 eV off for electrons, against 0.64, and 0.87 for holes, against 0.92. Without silica, both were about twice as far off as predicting no change. Against internal photoemission, the conduction edges of insulators other than silica lay 0.5 eV too low on silicon, on average, and 0.5 eV too high on germanium. Barriers for holes were 0.7 eV too high on average, and Al₂O₃'s and HfO₂'s on silicon 0.9 to 2.3 eV too high. Nine of the alloy channels weren't compared, SiGe among them. The channel's gap, which the barrier for electrons subtracts, is unchecked, as are the density, the permittivity and the bonds.", "properties": {}}, "caveats": ["By our own rule, a cell is partly crystallised if its cations' strongest Bragg peak is over half a perfect crystal's. Glassy ones have 0.15 to 0.4 of it, and some lie between.", "The hybrid's gaps of these glasses can miss those of real films by about 2 eV either way. Silica's is 9.9 eV against a measured 8.9 (Afanas'ev and Stesmans, 2000)."], "quench_ps": 13.8, "partly_crystallised": false, "gap_ev": {"r2scan": 0.968, "hse06": 1.614, "dielectric_dependent_pbe0": 2.373, "dielectric_dependent_pbe0_with_vibrations": 2.327}, "cations": {"Al": {"anions_around": 4.0, "median_bond_angstrom": 1.85}, "Sr": {"anions_around": 5.136, "median_bond_angstrom": 2.547}}, "largest_force_left_ev_angstrom": 0.041, "structure_from_learned_potential": {"lattice_angstrom": [[12.785, 0.0, 0.0], [0.0, 12.785, 0.0], [0.0, 0.0, 12.785]], "sites_fractional": [["O", 0.278, 0.6277, 0.5926], ["Al", 0.3308, 0.0377, 0.8341], ["O", 0.4229, 0.9012, 0.4561], ["O", 0.9728, 0.0124, 0.6461], ["Sr", 0.128, 0.6255, 0.4485], ["Al", 0.0891, 0.409, 0.3881], ["O", 0.6077, 0.5813, 0.8415], ["Sr", 0.874, 0.4715, 0.4727], ["Al", 0.2819, 0.8324, 0.8147], ["O", 0.6346, 0.9273, 0.8018], ["O", 0.3621, 0.778, 0.1482], ["Sr", 0.5484, 0.7614, 0.8242], ["Sr", 0.7487, 0.8837, 0.9477], ["Sr", 0.9569, 0.3789, 0.9435], ["O", 0.8248, 0.0653, 0.7941], ["O", 0.5934, 0.789, 0.017], ["Sr", 0.5885, 0.7948, 0.4796], ["Sr", 0.5242, 0.0353, 0.3783], ["N", 0.2974, 0.2057, 0.1356], ["N", 0.3344, 0.6917, 0.832], ["O", 0.741, 0.0556, 0.0195], ["Sr", 0.1735, 0.0782, 0.0429], ["Sr", 0.815, 0.591, 0.805], ["O", 0.7203, 0.1093, 0.3625], ["O", 0.1772, 0.8025, 0.4305], ["Sr", 0.6842, 0.3064, 0.3119], ["Sr", 0.0338, 0.9243, 0.4852], ["Sr", 0.4651, 0.2544, 0.6919], ["N", 0.4487, 0.1171, 0.8548], ["O", 0.7438, 0.3219, 0.4932], ["N", 0.6634, 0.2606, 0.7093], ["O", 0.5571, 0.6479, 0.3722], ["Sr", 0.8814, 0.4794, 0.1983], ["Sr", 0.2476, 0.4253, 0.603], ["Sr", 0.3364, 0.2639, 0.9556], ["Sr", 0.6489, 0.1132, 0.854], ["Sr", 0.2998, 0.8881, 0.3021], ["N", 0.5641, 0.5678, 0.1558], ["O", 0.9961, 0.5537, 0.8792], ["O", 0.182, 0.5278, 0.7443], ["Sr", 0.5113, 0.9614, 0.6632], ["O", 0.8935, 0.9763, 0.3594], ["Sr", 0.9693, 0.9574, 0.1798], ["Sr", 0.4278, 0.2833, 0.4144], ["O", 0.2271, 0.4595, 0.3728], ["N", 0.317, 0.9496, 0.7153], ["O", 0.7336, 0.5033, 0.3268], ["O", 0.8707, 0.2053, 0.6053], ["Sr", 0.473, 0.3885, 0.1601], ["Al", 0.9165, 0.1247, 0.7115], ["O", 0.7914, 0.4608, 0.9742], ["Sr", 0.8922, 0.1753, 0.3948], ["Sr", 0.5516, 0.7758, 0.208], ["Al", 0.4034, 0.1427, 0.2131], ["N", 0.0651, 0.2835, 0.3205], ["O", 0.5261, 0.4363, 0.3439], ["Sr", 0.0705, 0.2195, 0.5623], ["Sr", 0.1073, 0.9769, 0.7734], ["O", 0.221, 0.2441, 0.6737], ["Sr", 0.6241, 0.4655, 0.5271], ["N", 0.286, 0.9266, 0.9298], ["O", 0.217, 0.1227, 0.8596], ["Sr", 0.0152, 0.4359, 0.7133], ["Sr", 0.3102, 0.8091, 0.5727], ["O", 0.6686, 0.9072, 0.2959], ["N", 0.0592, 0.4178, 0.5293], ["N", 0.7022, 0.9463, 0.523], ["Sr", 0.1882, 0.5121, 0.9222], ["Al", 0.7544, 0.9698, 0.3896], ["O", 0.1335, 0.0726, 0.468], ["O", 0.326, 0.4602, 0.0508], ["Al", 0.1517, 0.2293, 0.7973], ["O", 0.1548, 0.9493, 0.1892], ["O", 0.0078, 0.5164, 0.3369], ["Sr", 0.7995, 0.9085, 0.6885], ["Sr", 0.4586, 0.9427, 0.0163], ["Al", 0.2246, 0.6566, 0.7276], ["Sr", 0.6807, 0.6058, 0.0195], ["Al", 0.7785, 0.3136, 0.6351], ["Sr", 0.414, 0.6308, 0.0357], ["Sr", 0.1684, 0.1242, 0.2926], ["O", 0.0008, 0.9255, 0.9835], ["O", 0.0224, 0.3738, 0.1129], ["N", 0.4454, 0.4272, 0.5771], ["Sr", 0.304, 0.0682, 0.5401], ["Al", 0.6041, 0.5449, 0.2911], ["O", 0.0058, 0.1419, 0.1384], ["N", 0.5233, 0.2193, 0.2449], ["Sr", 0.0077, 0.7484, 0.875], ["N", 0.8146, 0.4485, 0.6737], ["N", 0.1533, 0.7823, 0.749], ["Sr", 0.2037, 0.8223, 0.0621], ["Sr", 0.2023, 0.3809, 0.1794], ["Al", 0.9871, 0.2682, 0.1979], ["Sr", 0.6539, 0.0763, 0.1794], ["O", 0.4844, 0.1404, 0.5447], ["O", 0.168, 0.3352, 0.8846], ["Sr", 0.4498, 0.5817, 0.7066], ["Sr", 0.9125, 0.0976, 0.9581], ["O", 0.3471, 0.1158, 0.346], ["O", 0.8354, 0.7711, 0.8205], ["Sr", 0.3932, 0.5552, 0.4251], ["Sr", 0.679, 0.1379, 0.5527], ["Sr", 0.679, 0.4043, 0.8313], ["O", 0.8553, 0.2908, 0.2363], ["O", 0.5074, 0.751, 0.6399], ["O", 0.459, 0.0123, 0.187], ["N", 0.0109, 0.2037, 0.7868]]}, "structure_after_r2scan": {"lattice_angstrom": [[12.726, -0.03, 0.379], [-0.03, 12.659, 0.078], [0.379, 0.078, 12.693]], "sites_fractional": [["O", 0.2282, 0.6163, 0.6261], ["Al", 0.3142, 0.0245, 0.8351], ["O", 0.4166, 0.8931, 0.4618], ["O", 0.9739, 0.0409, 0.6347], ["Sr", 0.1061, 0.6196, 0.4802], ["Al", 0.124, 0.4008, 0.3839], ["O", 0.5698, 0.577, 0.868], ["Sr", 0.884, 0.4374, 0.4194], ["Al", 0.2493, 0.8242, 0.8234], ["O", 0.6437, 0.94, 0.7944], ["O", 0.3727, 0.77, 0.1469], ["Sr", 0.6134, 0.7549, 0.8074], ["Sr", 0.7525, 0.909, 0.9486], ["Sr", 0.9973, 0.3935, 0.9213], ["O", 0.8292, 0.0779, 0.7991], ["O", 0.6002, 0.792, 0.0075], ["Sr", 0.5828, 0.7922, 0.4833], ["Sr", 0.5175, 0.0308, 0.379], ["N", 0.2975, 0.1781, 0.1224], ["N", 0.2763, 0.6766, 0.8445], ["O", 0.7281, 0.0842, 0.0141], ["Sr", 0.1663, 0.0547, 0.0438], ["Sr", 0.885, 0.6081, 0.7522], ["O", 0.718, 0.1047, 0.3591], ["O", 0.1771, 0.7888, 0.4414], ["Sr", 0.6855, 0.3098, 0.2998], ["Sr", 0.0333, 0.9157, 0.4848], ["Sr", 0.4587, 0.2612, 0.6838], ["N", 0.4386, 0.099, 0.841], ["O", 0.7365, 0.3118, 0.4816], ["N", 0.655, 0.272, 0.7067], ["O", 0.5526, 0.6483, 0.3703], ["Sr", 0.9662, 0.5277, 0.1743], ["Sr", 0.239, 0.422, 0.6445], ["Sr", 0.3444, 0.2497, 0.9466], ["Sr", 0.6406, 0.1247, 0.8503], ["Sr", 0.2967, 0.8807, 0.3077], ["N", 0.5928, 0.5705, 0.1484], ["O", 0.0664, 0.6361, 0.0513], ["O", 0.0706, 0.5482, 0.789], ["Sr", 0.5003, 0.9571, 0.6794], ["O", 0.8924, 0.9701, 0.3672], ["Sr", 0.959, 0.9507, 0.1867], ["Sr", 0.4153, 0.2847, 0.4028], ["O", 0.2657, 0.4142, 0.35], ["N", 0.2938, 0.9365, 0.7189], ["O", 0.7386, 0.5144, 0.3367], ["O", 0.8797, 0.2364, 0.6109], ["Sr", 0.491, 0.3965, 0.1512], ["Al", 0.9181, 0.147, 0.7143], ["O", 0.8388, 0.4954, 0.9029], ["Sr", 0.8889, 0.167, 0.3932], ["Sr", 0.5573, 0.7751, 0.2054], ["Al", 0.4059, 0.1341, 0.2043], ["N", 0.0724, 0.2782, 0.3239], ["O", 0.5339, 0.4366, 0.3383], ["Sr", 0.0822, 0.2068, 0.5409], ["Sr", 0.0894, 0.9821, 0.7703], ["O", 0.2238, 0.2196, 0.6584], ["Sr", 0.6238, 0.4783, 0.5161], ["N", 0.2652, 0.9141, 0.9375], ["O", 0.2057, 0.1197, 0.8618], ["Sr", 0.9803, 0.3976, 0.6803], ["Sr", 0.3001, 0.7941, 0.5837], ["O", 0.6728, 0.8998, 0.2994], ["N", 0.0874, 0.414, 0.5254], ["N", 0.6996, 0.9441, 0.5295], ["Sr", 0.2019, 0.5242, 0.9475], ["Al", 0.7515, 0.9654, 0.3916], ["O", 0.1441, 0.0521, 0.4593], ["O", 0.3463, 0.4516, 0.0433], ["Al", 0.1583, 0.2281, 0.788], ["O", 0.1432, 0.9282, 0.1951], ["O", 0.0556, 0.5157, 0.3287], ["Sr", 0.8049, 0.9258, 0.6855], ["Sr", 0.4453, 0.9282, 0.0159], ["Al", 0.1635, 0.6537, 0.7508], ["Sr", 0.7097, 0.6187, 0.9983], ["Al", 0.7649, 0.3248, 0.6193], ["Sr", 0.4467, 0.6277, 0.0232], ["Sr", 0.1691, 0.1111, 0.2847], ["O", 0.9524, 0.935, 0.9919], ["O", 0.0423, 0.367, 0.1004], ["N", 0.4328, 0.4428, 0.586], ["Sr", 0.3038, 0.0601, 0.5455], ["Al", 0.6153, 0.5501, 0.288], ["O", 0.9985, 0.1401, 0.1515], ["N", 0.5219, 0.2198, 0.23], ["Sr", 0.9898, 0.758, 0.9245], ["N", 0.8013, 0.4663, 0.6399], ["N", 0.1079, 0.7881, 0.7631], ["Sr", 0.2029, 0.7803, 0.0814], ["Sr", 0.2243, 0.3587, 0.1712], ["Al", 0.9949, 0.2733, 0.2023], ["Sr", 0.6475, 0.0733, 0.1793], ["O", 0.4802, 0.1417, 0.5397], ["O", 0.2004, 0.3481, 0.8462], ["Sr", 0.4259, 0.592, 0.7263], ["Sr", 0.9047, 0.1221, 0.9696], ["O", 0.347, 0.1106, 0.3407], ["O", 0.8092, 0.7544, 0.8385], ["Sr", 0.39, 0.5442, 0.4204], ["Sr", 0.6665, 0.1382, 0.5503], ["Sr", 0.6836, 0.4328, 0.8127], ["O", 0.8691, 0.3108, 0.2526], ["O", 0.5024, 0.7517, 0.6565], ["O", 0.4648, 0.0013, 0.1863], ["N", 0.012, 0.2231, 0.7918]]}, "run_times": ["r²SCAN and HSE06 on the channel's crystal in our DFT code (8 atoms): 46 s on 16 vCPUs (Intel Xeon).", "melt, quench and vibrations of the glass with PET-MAD, 6 runs (108 atoms): 1,659 to 2,059 s each on 4 vCPUs (AMD EPYC).", "r²SCAN relaxation of the glass in our DFT code, 5 runs (108 atoms): 147 to 1,600 s each on 16 vCPUs (AMD EPYC, Intel Xeon).", "levels of the glass in our DFT code, once with HSE06 and twice with dielectric-dependent PBE0, 5 runs (108 atoms): 513 to 756 s each on 16 vCPUs (Intel Xeon).", "r²SCAN relaxation of the glass in our DFT code, with no result: 1,129 s on 16 vCPUs (Intel Xeon).", "melt and quench of the insulator on the channel with PET-MAD, 10 runs (235 atoms): 746 to 1,341 s each on 16 vCPUs (AMD EPYC, Intel Xeon).", "r²SCAN relaxation of the stack in our DFT code, 10 runs (235 atoms): 489 to 1,813 s each on 16 vCPUs (AMD EPYC, Intel Xeon)."]}